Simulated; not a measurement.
{"formula": "KAg2ZnF5", "space_group": "Immm", "property": "Bader charges", "method": {"name": "r²SCAN, with Bader's analysis of the density", "program": "our DFT code", "known_error": "In our tests on over 100 crystals, our DFT code's and VASP's mean charges of an element differed by 0.01 e in the median, and by about 0.3 e at most, in perchlorates, where our DFT code's match a calculation with all the electrons."}, "notes": ["A Bader charge is not an oxidation state: in a salt it's usually smaller, and in an alloy it also counts how the atoms share the space.", "Our own script averages the atoms' charges, and gives any maximum of the density on a bond between two like atoms of a non-metal or metalloid to those atoms.", "The remaining notes are on the crystal's structure and ground state.", "r²SCAN puts Cu's and Ag's filled d levels too high, so such a compound's gap is typically 1 to 2 eV too narrow, and can close."], "structure": {"cell": {"a": 3.943, "b": 5.787, "c": 11.594}, "sites": [["K", "2a", 0, 0, 0], ["Ag", "4j", 0.5, 0, 0.2835], ["Zn", "2c", 0.5, 0.5, 0], ["F", "2d", 0.5, 0, 0.5], ["F", "8l", 0, 0.2439, 0.3749]], "relaxed_in": "r²SCAN", "starting_structure": "a calculated one from the Alexandria database"}, "values": {"mean_charges_e": {"K": 0.9, "Ag": 0.77, "Zn": 1.5, "F": -0.79}, "mean_basin_volumes_Å3": {"K": 18.9, "Ag": 20.0, "Zn": 8.0, "F": 13.1}}, "ground_state": {"method": "r²SCAN", "program": "our DFT code", "energy_above_hull_meV_per_atom": 51, "magnetic_order": "none"}, "run_times": {"this_property": ["Our DFT code, r²SCAN single point with Bader charges (9 atoms, 320 k-points): 24 s on 4 vCPUs (Intel Xeon)."]}}